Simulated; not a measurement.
{"formula": "YAuTe2", "space_group": "Ima2", "property": "Bader charges", "method": {"name": "r²SCAN+rVV10, with Bader's analysis of the density", "program": "our DFT code", "known_error": "In our tests on over 100 crystals, our DFT code's and VASP's mean charges of an element differed by 0.01 e in the median, and by about 0.3 e at most, in perchlorates, where our DFT code's match a calculation with all the electrons."}, "notes": ["Sites are numbered by element in the order of the structure's list, and are given only where an element's atoms differ by 0.05 e or more.", "A Bader charge is not an oxidation state: in a salt it's usually smaller, and in an alloy it also counts how the atoms share the space.", "Our own script averages the atoms' charges, and gives any maximum of the density on a bond between two like atoms of a non-metal or metalloid to those atoms.", "The values leave out spin–orbit coupling.", "The remaining notes are on the crystal's structure and ground state.", "The ground state's two gaps alone don't show whether spin–orbit coupling has inverted the bands.", "Without spin–orbit coupling, a narrow gap in r²SCAN+rVV10 of a compound of Sb, Te, Hg or Tl can be too wide as well as too narrow.", "With spin–orbit coupling a gap in r²SCAN+rVV10 is usually too narrow, unless the bands are inverted, so it needn't be nearer the real one than the gap without."], "values": {"mean_charges_e": {"Y": 1.82, "Au": -0.44, "Te": -0.69}, "charges_of_unlike_sites_e": {"Te1": -1.1, "Te2": -0.28}, "mean_basin_volumes_Å3": {"Y": 16.1, "Au": 24.5, "Te": 34.5}}, "structure": {"cell": {"a": 8.139, "b": 4.108, "c": 13.119}, "sites": [["Y", "4b", 0.25, 0.0124, 0], ["Au", "4a", 0, 0, 0.1868], ["Te", "4a", 0, 0, 0.4119], ["Te", "4b", 0.25, 0.5642, 0.1835]], "relaxed_in": "r²SCAN+rVV10", "starting_structure": "a calculated one from the Alexandria database"}, "ground_state": {"method": "r²SCAN+rVV10", "program": "our DFT code", "energy_above_hull_meV_per_atom": 32, "magnetic_order": "none"}, "run_times": {"this_property": ["Our DFT code, r²SCAN+rVV10 single point with Bader charges (8 atoms, 189 k-points): 34 s on 4 vCPUs (AMD EPYC)."]}}